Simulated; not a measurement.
{"formula": "Sc3NiGe3", "space_group": "C2/m", "property": "electric field gradients and quadrupole couplings", "method": {"name": "r²SCAN", "program": "our DFT code", "known_error": "In our tests on 74 crystals, 83 quadrupole couplings of various elements lay typically 10% from the measured ones, and within 25% four times in five, though small ones can be far off."}, "notes": ["The gradients are for atoms at rest. Vzz is the tensor's principal value of largest size. A coupling is the size of eQVzz/h, for the isotope's tabulated quadrupole moment Q (Stone, IAEA, INDC(NDS)-0833, 2021). A site's number counts its element's sites in the structure's order.", "The gradient at Ni is less sure than the known error says. In our repeats of gradients over 0.3 × 10²¹ V/m² that passed our other checks, our DFT code's and VASP's sizes differed by over a quarter at 17 of 48 sites of Ni and 12 of 44 of Ir, against 4% of all others."], "caution": "Some of these results are doubtful; see the notes after them.", "structure": {"cell": {"a": 9.961, "b": 4.021, "c": 13.048, "beta": 109.84}, "sites": [["Sc", "4i", 0.0291, 0, 0.3813], ["Sc", "4i", 0.0971, 0, 0.921], ["Sc", "4i", 0.2402, 0, 0.2277], ["Ni", "4i", 0.2583, 0, 0.6001], ["Ge", "4i", 0.363, 0, 0.4524], ["Ge", "4i", 0.3712, 0, 0.9237], ["Ge", "4i", 0.4677, 0, 0.7624]], "relaxed_in": "r²SCAN", "starting_structure": "a calculated one, made by putting other elements into a structure from the Materials Project or the Crystallography Open Database and relaxing it with the learned potential PET-OMat"}, "values": {"sites": {"Sc1": {"Vzz_1e21_V_per_m2": 0.9, "asymmetry": 0.07, "Vzz_axis": "towards a neighbouring Ni", "isotope": "45Sc", "quadrupole_coupling_size_MHz": 4.79, "highest_NQR_line_MHz": 1.03}, "Sc2": {"Vzz_1e21_V_per_m2": 1.01, "asymmetry": 0.26, "Vzz_axis": "along b", "isotope": "45Sc", "quadrupole_coupling_size_MHz": 5.39, "highest_NQR_line_MHz": 1.15}, "Sc3": {"Vzz_1e21_V_per_m2": -1.13, "asymmetry": 0.36, "Vzz_axis": "towards a neighbouring Ge", "isotope": "45Sc", "quadrupole_coupling_size_MHz": 6.03, "highest_NQR_line_MHz": 1.28}, "Ni": {"Vzz_1e21_V_per_m2": -2.38, "asymmetry": 0.89, "isotope": "61Ni", "quadrupole_coupling_size_MHz": 9.31, "highest_NQR_line_MHz": 5.23}, "Ge1": {"Vzz_1e21_V_per_m2": 8.91, "asymmetry": 0.64, "isotope": "73Ge", "quadrupole_coupling_size_MHz": 42.2, "highest_NQR_line_MHz": 6.8}, "Ge2": {"Vzz_1e21_V_per_m2": -8.13, "asymmetry": 0.23, "isotope": "73Ge", "quadrupole_coupling_size_MHz": 38.5, "highest_NQR_line_MHz": 6.4}, "Ge3": {"Vzz_1e21_V_per_m2": 9.18, "asymmetry": 0.25, "isotope": "73Ge", "quadrupole_coupling_size_MHz": 43.5, "highest_NQR_line_MHz": 7.21}}}, "ground_state": {"method": "r²SCAN", "program": "our DFT code", "energy_above_hull_meV_per_atom": 4, "magnetic_order": "none"}, "notes_on_the_results": {"notes": ["At Ni, Ge1, Ge2 and Ge3, a coarser mesh of k-points may change the gradient by up to a quarter, or by 0.04 × 10²¹ V/m² where it is small.", "Where the asymmetry is near 1, Vzz's sign and axis say little."]}, "run_times": {"this_property": ["Our DFT code, r²SCAN single point with electric field gradients, 2 runs (14 atoms): 22 s (441 k-points) and 41 s (864 k-points) on 16 vCPUs (AMD EPYC)."]}}